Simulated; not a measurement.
{"formula": "RbNa2SnF8", "space_group": "P2/m", "property": "magnetic ground state among collinear orders", "method": {"name": "r²SCAN", "program": "dft", "known_error": "On insulators without a U in our tests, it told rightly whether a magnet has a net moment or is an antiferromagnet in 124 of 135, missed measured ordered moments by 0.4 μB on average, and gave an order to 9 of 22 that really have none. Its competing phases and elements may have used any of our builds. Put on one zero, their energies agreed within 0.13 meV per atom in nine of ten, but about one magnetic run in fifty ended in another state."}, "notes": ["The moments are spins alone, and a site's is that within a sphere whose radius is about 0.4 of its atom's shortest bond.", "A label such as F1 counts that element's sites, in the structure's order.", "The values with spin–orbit coupling rest on a further run, with no atom moved and the spins started along c. All the others leave it out.", "Where the moments lie on non-metals, the gap in r²SCAN can be far narrower than a hybrid functional's."], "caution": "Some of these results are doubtful; see the notes after them.", "values": {"magnetic_order": "antiferromagnetic", "kind_of_order_is_decided_in_this_method": true, "net_moment_μB_per_formula_unit": 0.0, "site_moments_μB": {"F1": [0.48, -0.48]}, "with_spin_orbit": {"sizes_of_spin_moments_μB": {"F": {"from": 0.0, "to": 0.48}}}, "without_it_on_the_same_k_points": {"sizes_of_spin_moments_μB": {"F": {"from": 0.0, "to": 0.48}}}, "list_of_orders": [{"order": "the ground state's order (spins opposed in all of the F1–F1 pairs at 3.09 Å, all at 5.00 Å, none at 5.04 Å and none at 7.75 Å)", "energy_meV_per_magnetic_atom": -2.6}, {"order": "spins opposed in all of the F1–F1 pairs at 3.09 Å, all at 5.00 Å, none at 5.04 Å and all at 7.75 Å", "energy_meV_per_magnetic_atom": -2.6}, {"order": "spins opposed in all of the F1–F1 pairs at 3.09 Å, all at 5.00 Å, all at 5.04 Å and all at 7.75 Å", "energy_meV_per_magnetic_atom": -2.6}, {"order": "spins opposed in all of the F1–F1 pairs at 3.09 Å, all at 5.00 Å, all at 5.04 Å and none at 7.75 Å", "energy_meV_per_magnetic_atom": -2.6}, {"order": "parallel spins", "energy_meV_per_magnetic_atom": 0}]}, "structure": {"cell": {"a": 4.975, "b": 7.757, "c": 5.043, "beta": 90.63}, "sites": [["Rb", "1a", 0, 0, 0], ["Na", "2l", 0.5, 0.2806, 0.5], ["Sn", "1b", 0, 0.5, 0], ["F", "2m", 0.3059, 0, 0.4728], ["F", "2n", 0.2508, 0.5, 0.3073], ["F", "4o", 0.2151, 0.3149, 0.8375]], "relaxed_in": "r²SCAN", "starting_structure": "a calculated one from the Alexandria database"}, "ground_state": {"method": "r²SCAN", "program": "dft", "energy_above_hull_meV_per_atom": 24}, "notes_on_the_results": {"notes": ["By their coarse meshes of k-points, the list's energies can be several meV off.", "The crystal's relaxation began in space group P-1 with 12 atoms in the primitive cell, and ended within 0.03 Å of the higher symmetry of space group P2/m.", "Spins are parallel out to 1.95 Å, and opposed in all of the F1–F1 pairs at 3.06 Å. The spins form (100) layers 1.9 to 3.0 Å apart, two up and two down.", "This is the lowest state found from 17 collinear starts. The list's distances and energies, per magnetic atom, are from rougher runs with fewer k-points, on the structure relaxed from parallel spins. With the two compared states relaxed and with the full k-points, this state lies 2.9 meV per magnetic atom below parallel spins. The list leaves out further states, from −0.1 up. The atoms that count as magnetic here are 1/4 of the F."]}}